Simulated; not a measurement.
{"formula": "MgGeSb2", "space_group": "I-42d", "property": "point defect", "of": {"defect": "Ge on Sb's site"}, "method": {"name": "DD-RSH-CAM supercell at one k-point, with the atoms held where r²SCAN+rVV10 left them after a search in PBEsol, and corrected for its size", "program": "VASP 6.6.1, with our DFT code for the band gap and the permittivities, our DFT code for the step to the valence-band top, and pydefect 0.10.1 for the correction", "known_error": "This sort of defect wasn't checked systematically, but donors' levels deeper than 0.1 eV were 0.4 eV from measured ones on average, and anion vacancies' 0.2 eV. Any check of this hybrid's levels against measurement, here or in the notes, used r²SCAN's step from the supercell's highest filled level to the valence-band top. None was repeated with the hybrid's own step, which is used here. That step is calculated in our DFT code, and is taken to be the same in VASP."}, "notes": ["Charges from +1 to −1 were calculated, in a supercell of 48 atoms whose images lie 11.8 Å apart. There, at one mean-value k-point, away from Γ, VASP relaxed nine defect structures with PBEsol, and then, with r²SCAN+rVV10, the best at each charge that the defect held. A relaxation stops, often at its first step in the second functional, once it is predicted to gain under 4 meV more in the first or 8 meV in the second, and that gain is counted. One that runs out of steps may have up to 50 meV left. The size correction (after Kumagai and Oba) uses a static permittivity of 14.1 to 14.9 by axis.", "Only the nearest neighbours are listed, so longer bonds may be left out.", "The remaining notes are on the crystal's structure and ground state.", "Without spin–orbit coupling, a narrow gap in r²SCAN+rVV10 of a compound of Sb, Te, Hg or Tl can be too wide as well as too narrow.", "With spin–orbit coupling a gap in r²SCAN+rVV10 is usually too narrow, so it needn't be nearer the real one than the gap without."], "caution": "Some of these results are doubtful; see the notes after them.", "values": {"host_band_gap_eV": 1.07, "stable_charges": [0, -1], "transition_levels": [{"charges": "0/-1", "above_valence_band_eV": null, "below_conduction_band_eV": null}]}, "structure": {"cell": {"a": 6.41, "c": 12.089}, "sites": [["Mg", "4a", 0, 0, 0], ["Ge", "4b", 0, 0, 0.5], ["Sb", "8d", 0.2717, 0.25, 0.125]], "relaxed_in": "r²SCAN+rVV10", "starting_structure": "a calculated one from the Alexandria database"}, "ground_state": {"method": "r²SCAN+rVV10", "program": "our DFT code", "energy_above_hull_meV_per_atom": 94, "magnetic_order": "none"}, "notes_on_the_results": {"notes": ["VASP then ran DD-RSH-CAM on three of the defect's structures and on the perfect cell, with the atoms held. Those are the states that were stable in r²SCAN or might become so, and the hybrid hasn't tested any other charge. The valence-band top is the perfect cell's highest level, moved by DD-RSH-CAM's own step from its k-point to the true top, and the gap of 1.1 eV is DD-RSH-CAM's by our DFT code. These values leave out spin–orbit coupling, which narrows the ground state's gap by 0.16 eV. The step from the perfect cell's highest filled level to the valence-band top is 0.38 eV, by two DD-RSH-CAM runs in our DFT code on r²SCAN+rVV10's structures: the perfect supercell at its one k-point, and the crystal's own cell on a k-mesh. Having only one k-point shifts that level, usually downwards through the exact exchange, and counting the step from it cancels that error. DD-RSH-CAM's share of exact exchange falls from 100% at short range to 8% at long range, which is the inverse of the crystal's electronic permittivity, and is half way between at 0.4 Å.", "A carrier that is widely spread in r²SCAN isn't shown to be localised in the hybrid. In so small a cell its exchange with itself and the size correction then make its level too deep, so that isn't settled. In our tests such acceptors came out 0.15 to 0.35 eV deeper than measured.", "As the Fermi level rises through the gap, the defect's charge goes from 0 to −1. (0/−1) isn't settled, and came out 0.20 eV above the valence-band top and 0.87 eV below the conduction-band bottom. No positive state was found to be stable in the gap (though the crossing (+1/0) lies only 0.23 eV inside the valence band).", "Counting from the valence-band top, the study from r²SCAN+rVV10's energies, in HSE06's gap of 1.0 eV, has (0/−1) shallow, about 0.018 eV from the valence-band top by a hydrogen-like model.", "At a charge of −1, it has 2 Ge at 2.47 Å and 2 Mg at 2.62 Å, where Sb had 2 Ge at 2.64 Å and 2 Mg at 2.81 Å. At a charge of 0, with one unpaired electron and 42% of the atoms' spin on one Ge, it has 2 Ge at 2.47 Å and 2 Mg at 2.65 to 2.70 Å, where Sb had 2 Ge at 2.64 Å and 2 Mg at 2.81 Å."]}, "run_times": {"this_property": ["Our DFT code, r²SCAN DFPT permittivity and Born charges with their ground state (8 atoms, 147 k-points, further k-points of its own for the field's response): 42 s on 16 vCPUs (AMD EPYC).", "Our DFT code, RPA@r²SCAN dielectric matrix at one q-point with its ground state (8 atoms, 4 k-points, 1,036 empty bands, 150 eV screening cutoff): 31 s on 16 vCPUs (AMD EPYC).", "Our DFT code, DD-RSH-CAM single point (8 atoms, 75 k-points): 46 s on 16 vCPUs (AMD EPYC).", "Our DFT code, DD-RSH-CAM's screened stand-in single point with band energies (8 atoms, 75 k-points, bands at 3 k-points): 98 s on 16 vCPUs (AMD EPYC).", "Our DFT code, r²SCAN single point, 2 runs (8 atoms): 8 s (36 k-points) and 11 s (147 k-points) on 4 vCPUs (AMD EPYC).", "Our DFT code, r²SCAN single point with band energies, 2 runs (8 atoms, 5×5×5 k-mesh): 9 s (bands at 7 k-points) and 21 s (bands at 61 k-points) on 4 vCPUs (AMD EPYC).", "Our DFT code, HSE06 single point with band energies (8 atoms, 75 k-points, bands at 3 k-points): 64 s on 16 vCPUs (AMD EPYC).", "Our DFT code, r²SCAN single point with band energies (8 atoms, 75 k-points, bands at 4 k-points): 7 s on 4 vCPUs (AMD EPYC).", "Our DFT code, r²SCAN DFPT Γ-point phonons, permittivity and Born charges with their ground state (8 atoms, 147 k-points, further k-points of its own for the field's response): 59 s on 16 vCPUs (AMD EPYC).", "pydefect, finite-size charge corrections, 11 runs: 2 to 3 s each on 4 vCPUs, summing to 28 s.", "Our DFT code, DD-RSH-CAM single point of the perfect supercell for the step to the valence-band top (48 atoms, 1 k-point): 14 s on 16 vCPUs (Intel Xeon).", "Our DFT code, DD-RSH-CAM single point with band edges for the step to the valence-band top (8 atoms, 100 k-points): 19 s on 16 vCPUs (Intel Xeon).", "Its runs, timed or not, include those on the perfect crystal, and the semilocal search for the defect's structures."]}}